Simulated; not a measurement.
{"formula": "LaInIrO6", "space_group": "P-31c", "property": "surface energy and band edges", "of": {"face": "(0 0 0 1)", "termination": "half a plane of La, with 3 O at 1.44 Å beneath it as cut"}, "method": {"name": "r²SCAN on a slab", "program": "dft"}, "notes": ["The cut leaves half of one plane on each side, and a face that ends in a whole plane can have very different values.", "The cut breaks 11.8 La–O (2.44 to 2.45 Å) bonds per nm², for the two new faces together.", "The slab is bare and stoichiometric. A learned potential (PET-OMat) chose its cut and starting positions, from which r²SCAN relaxed it, with its middle held.", "The values leave out spin–orbit coupling.", "The remaining notes are on the crystal's structure and ground state.", "The magnetic orders were compared without spin–orbit coupling, which is strong on Ir, and can change which is lowest.", "r²SCAN can choose the wrong magnetic order, or give one to a crystal that really has none."], "caution": "Some of these results are doubtful; see the notes after them.", "structure": {"cell": {"a": 5.408, "c": 10.142}, "sites": [["La", "2b", 0, 0, 0], ["In", "2c", "1/3", "2/3", 0.25], ["Ir", "2d", "2/3", "1/3", 0.25], ["O", "12i", 0.0323, 0.3807, 0.6421]], "relaxed_in": "r²SCAN", "starting_structure": "a calculated one from the Alexandria database", "slab": {"atoms": 108, "thickness_A": 30.4, "surface_cell": {"a": 5.41, "b": 9.36, "gamma": 90.0}}}, "values": {"surface_energy_J_per_m2": null, "ionisation_energy_eV": null, "electron_affinity_eV": null}, "ground_state": {"method": "r²SCAN", "program": "dft", "energy_above_hull_meV_per_atom": 42, "magnetic_order": "antiferromagnetic", "kind_of_order_is_decided_in_this_method": false}, "notes_on_the_results": {"notes": ["More than 3.5 Å below the face, neighbouring atoms move 0.5 Å against each other as the slab relaxes, so it may no longer be a piece of this crystal. So its figures are unreliable, and none is given as a value.", "The remaining notes are on the crystal's structure and ground state.", "The magnetic order is undecided, since the states that were compared may fill their orbitals differently.", "Without a U, the gap in r²SCAN of a compound with moments on an open d shell can be several times too narrow."], "on_the_method": {"known_error": "None applies, since it gives no value."}}, "run_times": {"this_property": ["The learned potential PET-OMat, first guess at the structure, which DFT may not use (36 atoms): 12 s on 4 vCPUs (AMD EPYC).", "The learned potential PET-OMat, screening and relaxations of candidate slabs, 4 runs: from 2.5 min (at most 96 atoms, 1 face) to 21 min (at most 200 atoms, 10 faces) on 16 vCPUs (AMD EPYC), summing to 33 min.", "r²SCAN relaxation in a fixed cell, 5 runs (spin-polarised, cell with vacuum): from 83 s (72 atoms, 15 k-points, 8 steps) to 5.8 min (108 atoms, 15 k-points, 8 steps) on 16 vCPUs, summing to 18 min.", "r²SCAN single point, 9 runs (spin-polarised): from 18 s (36 atoms, 90 k-points) to 5.5 min (108 atoms, 18 k-points, cell with vacuum) on 16 vCPUs, summing to 18 min.", "r²SCAN single point with band energies, 4 runs (spin-polarised): from 13 s (36 atoms, 45 k-points, bands at 1 k-point) to 6.0 min (108 atoms, 18 k-points, bands at 22 k-points, cell with vacuum) on 16 vCPUs, summing to 9.2 min.", "HSE06 single point with band energies (36 atoms, 16 k-points, bands at 4 k-points, spin-polarised): 3.7 min on 16 vCPUs (Intel Xeon).", "HSE06 single point (72 atoms, 6 k-points, spin-polarised, cell with vacuum): 11 min on 16 vCPUs (Intel Xeon).", "Together these used 25 vCPU-hours.", "These runs were for 3 cuts of its faces together."]}}